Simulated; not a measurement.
{"formula": "Ba2CuF6", "space_group": "I4/mmm", "property": "pair of antisites", "of": {"defect": "Ba and Cu on each other's sites", "charge": 0}, "method": {"name": "r²SCAN supercell, relaxed in a fixed cell", "program": "dft", "known_error": "It wasn't checked against measurement; in our tests larger cells changed it by up to 0.52 eV, and may change it by more where the two atoms aren't neighbours or leave their sites."}, "notes": ["Only the neutral defect was calculated, though in a crystal with a gap a charged one may cost less.", "The remaining notes are on the crystal's structure and ground state.", "A measured crystal that otherwise matches it is reported with a distortion to a lower symmetry, which the calculated one lacks.", "A real form can lie above another if it is made at high pressure or temperature. DFT can also misrank two forms, as r²SCAN puts rutile above anatase, and hcp Co above bcc.", "r²SCAN can choose the wrong magnetic order, or give one to a crystal that really has none."], "caution": "The crystal's structure or ground state is in some doubt; see the notes after the results.", "structure": {"cell": {"a": 4.181, "c": 15.354}, "sites": [["Ba", "4e", 0, 0, 0.352], ["Cu", "2a", 0, 0, 0], ["F", "4c", 0, 0.5, 0], ["F", "4d", 0, 0.5, 0.25], ["F", "4e", 0, 0, 0.1206]], "relaxed_in": "r²SCAN", "starting_structure": "a calculated one from the Materials Project"}, "values": {"energy_to_exchange_two_nearby_atoms_eV": null}, "ground_state": {"method": "r²SCAN", "program": "dft", "energy_above_hull_meV_per_atom": 12, "magnetic_order": "antiferromagnetic"}, "notes_on_the_results": {"notes": ["Its energy isn't settled. Of the 18 atoms over 5.1 Å away, it moves 1 by more than the 0.5 Å that is allowed. The largest such move is F's 0.58 Å, so the supercell may be too small for it, or the crystal unstable. The crystal itself has a lower form, into which the defect lets it relax. With both atoms back on their own sites, the supercell of 72 atoms relaxes to 9 meV per atom under the crystal, or 0.67 eV in all. There F has moved furthest, by 0.47 Å, and to within 0.1 Å the space group is Cmce. In a supercell of 72 atoms that repeats every 10.1 Å, the calculation gave 2.97 eV for the exchange of Ba–Cu (3.73 Å). The swap is set against the supercell relaxed without it, which lies 0.67 eV under the undistorted crystal. A lone swap's energy in this crystal may be very different, so nothing here counts as a value. A learned potential (PET-OMat) finds the crystal itself ready to distort, as DFT does, so DFT started from the undistorted crystal. Other minima weren't looked for, and one may be lower.", "The remaining notes are on the crystal's structure and ground state.", "The crystal lies 12 meV per atom above another structure of this formula, a measured one (COD 7221242) in space group Cmce.", "Without a U, the gap in r²SCAN of a compound with moments on an open d shell can be several times too narrow."]}, "run_times": {"this_property": ["The learned potential PET-OMat, relaxations of a supercell with an antisite pair (72 atoms, 1 defect position): 44 s on 16 vCPUs (AMD EPYC).", "r²SCAN relaxation in a fixed cell, 2 runs (72 atoms, 12 k-points, spin-polarised): 2.0 min (6 steps) and 5.5 min (14 steps) on 16 vCPUs (Intel Xeon).", "r²SCAN single point, 5 runs (spin-polarised): from 32 s (18 atoms, 48 k-points) to 5.4 min (72 atoms, 48 k-points) on 16 vCPUs (Intel Xeon), summing to 13 min.", "Together these used 5.8 vCPU-hours.", "Its runs, timed or not, include those on the perfect crystal."]}}